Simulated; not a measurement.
{"series": "Loss of OMe from In(OMe)ₙMe₃₋ₙ as a radical, in the gas", "what_changes": "the number of OMe ligands, n", "about": "These values are gathered from the members' own records, and the series may have further members that aren't given here. A pair of members is compared in the methods that have both. The methods disagree on it if two put it in opposite orders, each by more than any stated margin, and it's otherwise too close to tell if one is within that margin. Signs are counted likewise. A percentage is null where the mean size is within the margin. Agreement between methods doesn't show that they're right.", "quantities": [{"quantity": "the reaction's enthalpy at 298 K, in kJ/mol", "methods_and_checks": ["Single points, in Gaussian bases, on PBE0-D3(BJ) structures, with shared vibrational and spin–orbit terms. CCSD(T) is in a triple-zeta basis, with MP2's correction to quadruple zeta. A member may never have been made. The check that follows covers only the members that are marked as within it. On 36 measured main-group bond enthalpies (nearly all to H, halogens or alkyls, and none of them to Ga or In), ωB97M-V is off by a mean of 10 kJ/mol (3.1%), and passes the marks that were set beforehand."], "members": [{"member": "InMe2(OMe)", "ωB97M-V": 327.0, "PBE0-D3(BJ)": 309.5, "r²SCAN-D4": 307.3, "ωB97M(2)": 335.3, "CCSD(T)": 337.0}, {"member": "InMe(OMe)2", "ωB97M-V": 298.9, "PBE0-D3(BJ)": 279.0, "r²SCAN-D4": 272.5, "ωB97M(2)": 306.0, "CCSD(T)": 308.2}, {"member": "In(OMe)3", "ωB97M-V": 273.2, "PBE0-D3(BJ)": 250.6, "r²SCAN-D4": 242.5, "ωB97M(2)": 282.4, "CCSD(T)": 286.1}], "agreement": {"margin": 4.0, "all methods": {"on_each_member's_sign": {"agree": 3, "disagree": 0}, "on_each_pair's_order": {"agree": 3, "disagree": 0}}, "PBE0-D3(BJ) against ωB97M-V": {"on_each_member's_sign": {"agree": 3, "disagree": 0}, "on_each_pair's_order": {"agree": 3, "disagree": 0}, "mean_difference": -20.0, "mean_absolute_difference_as_percent_of_the_mean_size": 6.7, "mean_absolute_difference_in_changes_between_members_as_percent_of_their_mean_size": 9.5}, "r²SCAN-D4 against ωB97M-V": {"on_each_member's_sign": {"agree": 3, "disagree": 0}, "on_each_pair's_order": {"agree": 3, "disagree": 0}, "mean_difference": -25.6, "mean_absolute_difference_as_percent_of_the_mean_size": 8.5, "mean_absolute_difference_in_changes_between_members_as_percent_of_their_mean_size": 20.4}, "ωB97M(2) against ωB97M-V": {"on_each_member's_sign": {"agree": 3, "disagree": 0}, "on_each_pair's_order": {"agree": 3, "disagree": 0}, "mean_difference": 8.2, "mean_absolute_difference_as_percent_of_the_mean_size": 2.7, "mean_absolute_difference_in_changes_between_members_as_percent_of_their_mean_size": 3.9}, "CCSD(T) against ωB97M-V": {"on_each_member's_sign": {"agree": 3, "disagree": 0}, "on_each_pair's_order": {"agree": 3, "disagree": 0}, "mean_difference": 10.7, "mean_absolute_difference_as_percent_of_the_mean_size": 3.6, "mean_absolute_difference_in_changes_between_members_as_percent_of_their_mean_size": 6.7}}}, {"quantity": "the length of the bond that breaks, in Å", "methods_and_checks": ["Relaxed in PBE0-D3(BJ), in the DFT code. On 33 measured gas-phase bond lengths, PBE0-D3(BJ) is off by a mean of 0.009 Å (0.5%), and passes the marks that were set beforehand."], "members": [{"member": "InMe2(OMe)", "PBE0-D3(BJ)": 2.006}, {"member": "InMe(OMe)2", "PBE0-D3(BJ)": 1.989}, {"member": "In(OMe)3", "PBE0-D3(BJ)": 1.973}]}]}